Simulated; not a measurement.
{"material": "amorphous SiO₂/largely crystalline HfO₂ with an oxide layer of 75% Yb and 25% Ba", "family": "dipole layers between amorphous silica and largely crystalline hafnia", "design": {"dopant": "Ba", "codopant": "Yb", "share": 75}, "added_cations_1e14_per_cm2": {"Ba": 1.81, "Yb": 5.44}, "method": "Learned potentials made this structure. NEP89 quenched the two films, and PET-MAD relaxed them, and then, with every mass set to 25 u, melted the middle of the stack at 5000 K, held it at 3200 K for 4.5 ps, cooled it to 1400 K in 9 ps and then to 100 K, and relaxed it. r²SCAN in VASP at 420 eV (PAW, Γ point, dipole correction) then relaxed it for up to 12 steps, towards 0.12 eV/Å. Atoms tagged 0 stayed where the potentials put them, and those tagged 2 moved as one body. A threshold shift is the vacuum step of a blank, which is the same stack with a layer of HfO₂, less this stack's. The learned potential is poor for open 4f shells, so it melted Lu in place of Yb, and only the DFT relaxation tells the two apart. There Yb is trivalent, with its 4f electrons held in the core, so their levels are left out of the gap. Our DFT code has no PAW file of Eu, Gd or Yb with 4f in the core, so VASP calculated these cells. The undoped ones are our DFT code's.", "check_against_measurements": "This method missed its check: for six elements, differences between mean shifts were 0.32 V off, where 0.25 was allowed and predicting no change gives 0.44. That supports a large change's direction, and not its size. The other quantities are unchecked. No measured shift was compared for Ba. No measured shift was compared for Yb.", "limits": "There is no silicon channel, gate metal or fixed charge, and the layer was put at the interface by hand. The potentials have no explicit long-range electrostatics. PET-MAD's energies favour large dipoles more than r²SCAN's do, so it probably exaggerates differences between layers. The slab's free faces can set its gap. The melt's height is fixed by an assumed volume for each oxide, which the added thickness mostly repeats.", "note": "This is one small glass. Its step scatters from glass to glass by 0.6 to 1.2 V, depending on the layer, so only the mean of many is a prediction. A state's shares are of its weight inside VASP's PAW spheres, and another division would give other shares.", "zero_of_the_shifts": "The blank only adds HfO₂ to HfO₂, which should shift nothing, yet its vacuum step lies 0.26 ± 0.05 V from that of the stack with no layer, for an unknown cause. So the zero of these shifts is unsure by about that much, and those from the blank were mostly more negative than the measured ones.", "threshold_shift_of_all_cells_V": {"mean": -0.688, "standard_error": 0.084, "cells": 128, "mean_from_the_stack_with_no_layer": -0.423}, "r2SCAN": {"vacuum_step_hafnia_less_silica_eV": -1.146, "slab_gap_eV": 4.231, "highest_filled_state_shares": {"Si": 0.01, "O": 0.79, "Hf": 0.01, "Ba": 0.0, "Yb": 0.19}, "lowest_empty_state_shares": {"Si": 0.0, "O": 0.14, "Hf": 0.86, "Ba": 0.0, "Yb": 0.01}, "threshold_shift_V": -0.454, "largest_force_left_eV_per_angstrom": 0.676, "dopants": {"Ba": {"effective_coordination_number": 4.25, "oxygen_bond_angstrom": 2.669, "share_of_its_oxygens_on_Si": 0.8, "share_of_its_oxygens_on_Hf": 0.2}, "Yb": {"effective_coordination_number": 4.73, "oxygen_bond_angstrom": 2.161, "share_of_its_oxygens_on_Si": 0.48, "share_of_its_oxygens_on_Hf": 0.6}}, "Si_O_Si_bridges": 39, "oxygens_on_one_Si": 18, "O_O_bonds": 0}, "structure_from_the_learned_potentials": {"cell_angstrom": [10.5, 10.5, 29.0], "elements": "Si Si Si Si O Si O O O O O O O O Si O Si O O O O Si Si O Si O Si Si O Si O Si O O Si O O Si Si O Si O O O Si O Si O O O O O O O O Si O O O Si O O O O O O Si O O O Si O O O O Hf Hf Hf O O Hf O Hf O Hf O O Hf O O Hf Hf O O Hf Hf O O Hf Hf O O O O Hf O O Hf O Hf O O Hf O O O O O O O Hf O O O O Hf Hf O O O O O Hf Hf O O O O O O O O Hf Hf Ba O O O Yb O Ba Yb Yb O Yb O O O O Yb Yb O O", "tags": "1011010101001010100110011001000000101001000111001101111100101101010111101222222221111221111221211111112211122121212122121112112122111222121222221111111111111111111", "positions_angstrom": [[5.264, 1.016, 11.023], [0.029, 0.477, 6.106], [6.276, 3.097, 16.178], [1.688, 2.879, 9.364], [0.359, 4.674, 5.467], [9.691, 3.198, 10.919], [9.82, 3.483, 7.489], [8.772, 10.077, 12.549], [0.684, 6.24, 7.677], [4.822, 10.374, 9.95], [0.181, 1.954, 5.455], [3.672, 9.9, 7.759], [0.432, 6.975, 10.059], [10.15, 7.222, 5.478], [4.592, 3.686, 9.441], [7.643, 7.976, 5.556], [0.022, 5.74, 9.031], [6.54, 6.491, 7.354], [8.519, 3.264, 5.186], [6.176, 2.572, 17.808], [1.206, 8.816, 11.758], [5.299, 6.483, 8.366], [2.772, 0.63, 7.157], [0.034, 8.002, 13.908], [7.858, 9.952, 11.199], [7.267, 3.893, 7.409], [9.726, 9.904, 8.627], [1.484, 7.931, 13.138], [4.418, 3.445, 7.858], [9.18, 8.419, 5.983], [9.658, 9.838, 5.307], [4.358, 3.107, 6.287], [4.987, 6.878, 5.276], [2.139, 1.494, 8.385], [6.65, 7.712, 12.533], [1.559, 10.446, 6.315], [4.406, 0.784, 12.34], [0.732, 6.16, 6.047], [6.57, 6.749, 5.766], [5.22, 7.976, 8.979], [3.713, 6.039, 5.938], [9.44, 8.628, 7.602], [3.912, 6.239, 7.542], [7.521, 4.195, 16.42], [4.135, 9.168, 9.135], [8.139, 7.042, 12.972], [8.556, 4.02, 8.364], [9.779, 0.637, 7.551], [5.368, 2.51, 10.278], [7.756, 7.682, 16.112], [2.232, 6.563, 5.545], [0.604, 2.324, 10.488], [5.266, 5.207, 9.471], [6.858, 0.744, 11.423], [8.593, 3.143, 9.71], [1.293, 8.377, 10.19], [7.074, 5.351, 5.116], [8.817, 5.601, 8.687], [9.155, 2.454, 12.189], [9.993, 3.36, 5.878], [0.905, 4.336, 9.165], [3.065, 3.45, 10.017], [3.708, 4.437, 5.59], [0.625, 9.589, 9.356], [3.584, 1.677, 6.198], [5.482, 6.675, 12.49], [7.146, 3.866, 5.784], [2.854, 8.426, 13.761], [2.852, 8.397, 9.797], [8.63, 10.136, 9.783], [3.945, 8.013, 17.279], [5.812, 2.971, 5.554], [2.486, 7.945, 18.147], [0.725, 6.579, 23.832], [7.728, 6.579, 23.824], [4.228, 10.46, 22.354], [5.977, 2.624, 23.454], [7.728, 10.462, 22.356], [5.977, 4.095, 22.062], [9.48, 6.624, 21.869], [9.477, 2.624, 23.461], [4.117, 5.704, 20.104], [2.244, 6.534, 19.699], [6.471, 10.293, 18.064], [0.827, 9.283, 18.456], [5.979, 6.623, 21.869], [9.478, 4.095, 22.07], [0.765, 3.74, 18.254], [3.01, 2.761, 18.434], [2.459, 0.01, 18.453], [6.182, 1.068, 19.505], [7.728, 5.21, 22.351], [7.724, 3.772, 23.882], [0.672, 2.583, 19.836], [0.728, 5.212, 22.357], [7.712, 3.958, 18.588], [4.332, 0.602, 20.216], [9.281, 2.507, 18.0], [9.943, 6.03, 12.895], [9.903, 1.126, 16.447], [5.024, 7.919, 18.532], [9.508, 5.103, 18.162], [2.474, 1.375, 21.872], [2.476, 9.348, 22.07], [9.407, 1.338, 19.791], [0.677, 0.103, 20.214], [0.652, 5.352, 20.208], [0.726, 10.462, 22.357], [5.979, 1.372, 21.871], [6.04, 6.699, 19.71], [2.474, 6.626, 21.873], [9.844, 7.791, 17.82], [4.228, 5.211, 22.353], [0.689, 7.893, 19.987], [4.229, 6.577, 23.827], [4.842, 3.812, 15.912], [9.476, 9.346, 22.065], [4.228, 3.77, 23.88], [8.409, 10.254, 15.911], [5.978, 9.344, 22.065], [2.469, 1.398, 19.807], [4.043, 6.569, 16.519], [9.847, 1.504, 14.549], [0.727, 1.33, 23.832], [6.11, 5.242, 18.381], [7.951, 9.073, 17.615], [2.477, 2.624, 23.457], [7.84, 5.379, 20.206], [7.726, 9.021, 23.882], [0.724, 9.022, 23.883], [7.785, 0.089, 20.297], [3.003, 0.891, 14.601], [9.517, 6.712, 19.633], [2.476, 7.874, 23.458], [4.228, 9.019, 23.881], [0.728, 3.772, 23.884], [7.736, 7.796, 19.321], [7.728, 1.329, 23.831], [9.485, 10.395, 18.294], [4.227, 1.328, 23.826], [2.478, 4.097, 22.068], [9.477, 1.375, 21.875], [5.978, 7.873, 23.454], [9.476, 7.873, 23.455], [1.218, 0.984, 12.864], [1.491, 6.339, 12.792], [7.054, 8.549, 11.162], [6.663, 2.074, 15.022], [8.828, 5.895, 16.255], [2.081, 5.26, 18.093], [3.941, 5.713, 14.072], [4.14, 4.651, 17.735], [4.341, 9.879, 14.163], [0.857, 10.272, 16.506], [8.545, 8.793, 14.393], [4.037, 9.328, 16.328], [9.785, 5.199, 14.573], [1.021, 2.516, 16.696], [7.645, 2.55, 19.968], [8.028, 1.448, 13.544], [2.662, 1.016, 16.59], [6.412, 8.908, 13.677], [9.929, 4.758, 11.321]]}, "structure_after_r2SCAN": {"cell_angstrom": [10.5, 10.5, 29.0], "elements": "Si Si Si Si O Si O O O O O O O O Si O Si O O O O Si Si O Si O Si Si O Si O Si O O Si O O Si Si O Si O O O Si O Si O O O O O O O O Si O O O Si O O O O O O Si O O O Si O O O O Hf Hf Hf O O Hf O Hf O Hf O O Hf O O Hf Hf O O Hf Hf O O Hf Hf O O O O Hf O O Hf O Hf O O Hf O O O O O O O Hf O O O O Hf Hf O O O O O Hf Hf O O O O O O O O Hf Hf Ba O O O Yb O Ba Yb Yb O Yb O O O O Yb Yb O O", "tags": "1011010101001010100110011001000000101001000111001101111100101101010111101222222221111221111221211111112211122121212122121112112122111222121222221111111111111111111", "positions_angstrom": [[5.298, 1.002, 11.015], [0.029, 0.477, 6.106], [6.469, 2.848, 16.154], [1.72, 2.872, 9.352], [0.359, 4.674, 5.467], [9.726, 3.198, 10.881], [9.82, 3.483, 7.489], [8.815, 9.999, 12.507], [0.684, 6.24, 7.677], [4.846, 10.371, 9.935], [0.181, 1.954, 5.455], [3.672, 9.9, 7.759], [0.474, 6.971, 10.053], [10.15, 7.222, 5.478], [4.62, 3.671, 9.442], [7.643, 7.976, 5.556], [0.049, 5.708, 9.052], [6.54, 6.491, 7.354], [8.519, 3.264, 5.186], [6.379, 2.338, 17.783], [1.284, 8.791, 11.754], [5.299, 6.483, 8.366], [2.772, 0.63, 7.157], [0.124, 7.878, 13.85], [7.869, 9.892, 11.178], [7.267, 3.893, 7.409], [9.726, 9.904, 8.627], [1.587, 7.852, 13.092], [4.418, 3.445, 7.858], [9.18, 8.419, 5.983], [9.658, 9.838, 5.307], [4.358, 3.107, 6.287], [4.987, 6.878, 5.276], [2.139, 1.494, 8.385], [6.754, 7.575, 12.466], [1.559, 10.446, 6.315], [4.417, 0.765, 12.317], [0.732, 6.16, 6.047], [6.57, 6.749, 5.766], [5.235, 7.98, 8.964], [3.713, 6.039, 5.938], [9.44, 8.628, 7.602], [3.912, 6.239, 7.542], [7.749, 3.913, 16.359], [4.157, 9.17, 9.124], [8.265, 6.937, 12.856], [8.556, 4.02, 8.364], [9.779, 0.637, 7.551], [5.414, 2.496, 10.271], [7.972, 7.481, 16.055], [2.232, 6.563, 5.545], [0.624, 2.323, 10.47], [5.273, 5.2, 9.462], [6.88, 0.687, 11.434], [8.6, 3.117, 9.7], [1.318, 8.373, 10.177], [7.074, 5.351, 5.116], [8.817, 5.601, 8.687], [9.215, 2.569, 12.224], [9.993, 3.36, 5.878], [0.993, 4.321, 9.079], [3.104, 3.402, 10.044], [3.708, 4.437, 5.59], [0.621, 9.585, 9.366], [3.584, 1.677, 6.198], [5.604, 6.514, 12.405], [7.146, 3.866, 5.784], [2.951, 8.35, 13.73], [2.874, 8.401, 9.776], [8.618, 10.134, 9.762], [4.194, 7.769, 17.251], [5.812, 2.971, 5.554], [2.73, 7.704, 18.11], [0.966, 6.315, 23.76], [7.969, 6.314, 23.752], [4.468, 10.196, 22.282], [6.218, 2.36, 23.382], [7.968, 10.198, 22.284], [6.218, 3.831, 21.99], [9.72, 6.359, 21.797], [9.717, 2.36, 23.389], [4.355, 5.434, 20.021], [2.474, 6.281, 19.634], [6.725, 10.054, 18.027], [1.07, 9.042, 18.396], [6.219, 6.358, 21.797], [9.719, 3.831, 21.998], [0.955, 3.53, 18.238], [3.267, 2.488, 18.386], [2.689, -0.236, 18.389], [6.417, 0.811, 19.46], [7.969, 4.946, 22.279], [7.964, 3.508, 23.81], [0.91, 2.302, 19.759], [0.968, 4.948, 22.285], [7.943, 3.696, 18.543], [4.566, 0.329, 20.161], [9.5, 2.258, 17.967], [10.056, 5.964, 12.808], [10.13, 0.906, 16.405], [5.267, 7.679, 18.512], [9.722, 4.855, 18.102], [2.715, 1.111, 21.8], [2.717, 9.084, 21.998], [9.641, 1.075, 19.735], [0.926, -0.165, 20.159], [0.885, 5.084, 20.14], [0.966, 10.198, 22.285], [6.22, 1.108, 21.799], [6.284, 6.44, 19.649], [2.714, 6.362, 21.801], [10.066, 7.54, 17.761], [4.468, 4.946, 22.281], [0.918, 7.622, 19.908], [4.47, 6.313, 23.755], [5.045, 3.582, 15.888], [9.717, 9.082, 21.993], [4.469, 3.506, 23.808], [8.649, 10.041, 15.917], [6.219, 9.08, 21.993], [2.706, 1.13, 19.751], [4.284, 6.313, 16.517], [10.043, 1.314, 14.508], [0.967, 1.065, 23.76], [6.37, 5.01, 18.307], [8.204, 8.839, 17.583], [2.718, 2.36, 23.385], [8.08, 5.112, 20.148], [7.966, 8.756, 23.81], [0.965, 8.758, 23.81], [8.029, -0.167, 20.24], [3.233, 0.77, 14.616], [9.747, 6.459, 19.569], [2.717, 7.61, 23.386], [4.469, 8.755, 23.809], [0.968, 3.508, 23.812], [7.977, 7.526, 19.26], [7.968, 1.065, 23.759], [9.737, 10.145, 18.258], [4.467, 1.064, 23.754], [2.718, 3.832, 21.996], [9.717, 1.111, 21.803], [6.218, 7.608, 23.382], [9.717, 7.609, 23.383], [1.519, 0.964, 12.825], [1.612, 6.264, 12.716], [7.086, 8.478, 11.116], [6.814, 1.78, 15.021], [9.012, 5.682, 16.196], [2.31, 5.004, 18.051], [4.072, 5.6, 14.051], [4.373, 4.402, 17.726], [4.506, 9.684, 14.173], [1.09, 10.088, 16.475], [8.644, 8.654, 14.338], [4.292, 9.057, 16.264], [9.918, 5.07, 14.45], [1.217, 2.348, 16.65], [7.879, 2.288, 19.914], [8.22, 1.372, 13.507], [2.859, 0.904, 16.591], [6.531, 8.733, 13.648], [10.023, 4.79, 11.142]]}, "run_times": ["melt and quench of 2 cells with the learned potential PET-MAD, 64 runs (163 atoms): 3,443 to 9,035 s each on 4 vCPUs (AMD EPYC, Intel Xeon).", "r²SCAN relaxation in VASP, 128 runs (163 atoms): 1,469 to 5,126 s each on 16 vCPUs (AMD EPYC, Intel Xeon).", "HSE06 single point in VASP, 4 runs (163 atoms): 1,320 to 2,649 s each on 16 vCPUs (AMD EPYC, Intel Xeon)."]}